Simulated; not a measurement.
{"formula": "Nb3V4Sn2", "space_group": "P-3m1", "property": "Bader charges", "method": {"name": "r²SCAN, with Bader's analysis of the density", "program": "our DFT code", "known_error": "In our tests on over 100 crystals, our DFT code's and VASP's mean charges of an element differed by 0.01 e in the median, and by about 0.3 e at most, in perchlorates, where our DFT code's match a calculation with all the electrons."}, "notes": ["Sites are numbered by element in the order of the structure's list, and are given only where an element's atoms differ by 0.05 e or more.", "A Bader charge is not an oxidation state: in a salt it's usually smaller, and in an alloy it also counts how the atoms share the space.", "Our own script averages the atoms' charges, and gives any maximum of the density on a bond between two like atoms of a non-metal or metalloid to those atoms.", "Electrons between the atoms, as in an electride, count as an atom's unless the density has a maximum there.", "The values leave out spin–orbit coupling.", "The remaining notes are on the crystal's structure and ground state.", "r²SCAN can give a metal moments that are too large, or that the real one lacks, and can choose the wrong order.", "r²SCAN's large moments on V made several metals' volumes over 5% too large in our tests."], "values": {"mean_charges_e": {"Nb": 0.07, "V": 0.4, "Sn": -0.92}, "charges_of_unlike_sites_e": {"Nb1": 0.0, "Nb2": 0.11}, "mean_basin_volumes_Å3": {"Nb": 18.2, "V": 13.2, "Sn": 22.3}}, "structure": {"cell": {"a": 4.55, "c": 8.469}, "sites": [["Nb", "1a", 0, 0, 0], ["Nb", "2d", "1/3", "2/3", 0.4307], ["V", "2c", 0, 0, 0.3388], ["V", "2d", "1/3", "2/3", 0.1027], ["Sn", "2d", "1/3", "2/3", 0.7727]], "relaxed_in": "r²SCAN", "starting_structure": "a calculated one from the Alexandria database"}, "ground_state": {"method": "r²SCAN", "program": "our DFT code", "energy_above_hull_meV_per_atom": 29, "magnetic_order": "antiferromagnetic"}, "run_times": {"this_property": ["Our DFT code, r²SCAN single point with Bader charges (9 atoms, 726 k-points, spin-polarised): 77 s on 16 vCPUs (Intel Xeon)."]}}